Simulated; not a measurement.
{"formula": "Ag2AuGeSe4", "space_group": "I-4", "property": "orbital make-up of the electronic states", "method": {"name": "r²SCAN+rVV10, with Löwdin's projections of the states", "program": "our DFT code", "known_error": "In our tests on 61 crystals, our DFT code and VASP agreed within 0.05 eV on a centre and 1 point on a share nine times in ten, but another choice of orbitals often changes a share by 10 to 60% of itself, and typically moves a centre by 0.1 eV, or by 0.3 for an early metal's d and 0.7 for a metal's p."}, "notes": ["Our DFT code projects the states on free atoms' orbitals, made orthogonal by Löwdin's method, and our own script averages over energy, so counts and shares are approximate.", "A shell's centre is the mean energy of the middle 80% of its filled states, over all its element's atoms, and its marks are the means around their 10% and 90% points. Its count includes its share of the bonds, so a formally empty shell has one too.", "Energies are from the Fermi level, and states are counted down to −12 eV, or −17 for Ge 4s, Ge 4p and Se 4p. A shell may have gaps between its marks, so its centre is a mean and needn't be a level. Weight in a distant band can pull a mark far out, and the centre too.", "Densities of states are of both spins, and are converged to about 5%, except beside narrow peaks and in dips. Those at the Fermi level are averaged over about 0.1 eV, so beside a steep edge they take in its tail.", "The rest of the states lies in shells that aren't named, such as most elements' outer s, or in no orbital, as between the atoms. Most metals' empty p shells aren't projected on, so their neighbours' counts and shares take in part of that weight.", "These states are calculated without spin–orbit coupling, which would split Au 5d and Se 4p."], "values": {"filled_shells": {"Ag 4d": {"electrons_per_atom": 9.8, "centre_eV": -3.72, "lower_mark_eV": -4.8, "upper_mark_eV": -1.9}, "Au 5d": {"electrons_per_atom": 9.6, "centre_eV": -3.58, "lower_mark_eV": -5.0, "upper_mark_eV": -1.2}, "Ge 4s": {"electrons_per_atom": 1.3, "centre_eV": -9.84, "lower_mark_eV": -14.4, "upper_mark_eV": -5.6}, "Ge 4p": {"electrons_per_atom": 2.2, "centre_eV": null, "lower_mark_eV": null, "upper_mark_eV": -1.8}, "Se 4p": {"electrons_per_atom": 4.6, "centre_eV": -3.2, "lower_mark_eV": -5.7, "upper_mark_eV": -0.5}}, "states_at_the_fermi_level_per_eV_per_atom": 0.76, "mean_states_per_eV_per_atom_in_ranges_from_the_fermi_level": {"−1.5 to 0 eV": 0.69, "−0.3 to 0 eV": 0.7, "0 to 0.3 eV": 0.39, "0 to 1.5 eV": 0.098}, "shares_at_the_fermi_level_percent": {"Se 4p": 68, "Au 5d": 14, "Ag 4d": 13, "Ge 4p": 1, "the rest": 4}, "states_at_the_fermi_level_per_eV_per_atom_of_its_element": {"Ag 4d": 0.41, "Au 5d": 0.83, "Ge 4s": 0.014, "Ge 4p": 0.051, "Se 4p": 1.03}}, "structure": {"cell": {"a": 5.883, "c": 11.592}, "sites": [["Ag", "2a", 0, 0, 0], ["Ag", "2c", 0, 0.5, 0.25], ["Au", "2b", 0, 0, 0.5], ["Ge", "2d", 0, 0.5, 0.75], ["Se", "8g", 0.231, 0.2638, 0.6302]], "relaxed_in": "r²SCAN+rVV10", "starting_structure": "a calculated one from the Alexandria database"}, "ground_state": {"method": "r²SCAN+rVV10", "program": "our DFT code", "energy_above_hull_meV_per_atom": 92, "magnetic_order": "none"}, "notes_on_the_results": {"notes": ["Part of Ge 4p lies far down, among the s bands, which pull its lower mark down to −13.5 eV, and can pull its centre too, which comes out at −5.81 eV, so neither is given as a value.", "Within 1.5 eV of the Fermi level the density of states, per eV and atom and averaged over about 0.1 eV, is highest (0.87) at −1.00 eV. It stays above half of that from −2.98 to +0.13 eV, which reaches beyond those 1.5 eV. Unaveraged, it is under 0.002, as in a gap or a very light band, from about +0.43 to +0.83 eV."]}, "run_times": {"this_property": ["Our DFT code, r²SCAN+rVV10 single point with density of states (8 atoms, 7×7×7 k-mesh, 13×13×13 k-mesh for the density of states): 47 s on 16 vCPUs (AMD EPYC)."]}}